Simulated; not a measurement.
{"material": "amorphous SiO₂/largely crystalline HfO₂ with an oxide layer of 75% Rb and 25% U", "family": "dipole layers between amorphous silica and largely crystalline hafnia", "design": {"dopant": "Rb", "codopant": "U", "share": 25}, "added_cations_1e14_per_cm2": {"Rb": 5.44, "U": 1.81}, "method": "Learned potentials made this structure. NEP89 quenched the two films, and PET-MAD relaxed them, and then, with every mass set to 25 u, melted the middle of the stack at 5000 K, held it at 3200 K for 4.5 ps, cooled it to 1400 K in 9 ps and then to 100 K, and relaxed it. r²SCAN at 500 eV (PAW, Γ point, dipole correction) then relaxed it for up to 12 steps, towards 0.12 eV/Å. Atoms tagged 0 stayed where the potentials put them, and those tagged 2 moved as one body. The undoped stacks' and crystalline oxides' values were calculated beforehand in the DFT code, with the same PAW files. A threshold shift is the vacuum step of a blank, which is the same stack with a layer of HfO₂, less this stack's.", "check_against_measurements": "This method missed its check: for six elements, differences between mean shifts were 0.32 V off, where 0.25 was allowed and predicting no change gives 0.44. That supports a large change's direction, and not its size. The other quantities are unchecked. No measured shift was compared for Rb. No measured shift was compared for U.", "limits": "There is no silicon channel, gate metal or fixed charge, and the layer was put at the interface by hand. The potentials have no explicit long-range electrostatics. PET-MAD's energies favour large dipoles more than r²SCAN's do, so it probably exaggerates differences between layers. The slab's free faces can set its gap. The melt's height is fixed by an assumed volume for each oxide, which the added thickness mostly repeats.", "note": "This is one small glass. Its step scatters from glass to glass by 0.6 to 1.2 V, depending on the layer, so only the mean of many is a prediction. A state's shares are as the DFT code divides it among the atoms, and another division would give other shares.", "zero_of_the_shifts": "The blank only adds HfO₂ to HfO₂, which should shift nothing, yet its vacuum step lies 0.26 ± 0.05 V from that of the stack with no layer, for an unknown cause. So the zero of these shifts is unsure by about that much, and those from the blank were mostly more negative than the measured ones.", "threshold_shift_of_all_cells_V": {"mean": -1.321, "standard_error": 0.109, "cells": 113, "mean_from_the_stack_with_no_layer": -1.048}, "r2SCAN": {"vacuum_step_hafnia_less_silica_eV": 1.016, "slab_gap_eV": 0.897, "highest_filled_state_shares": {"Si": 0.0, "O": 0.95, "Hf": 0.05, "Rb": 0.0, "U": 0.0}, "lowest_empty_state_shares": {"Si": 0.0, "O": 0.11, "Hf": 0.01, "Rb": 0.0, "U": 0.89}, "threshold_shift_V": -2.435, "largest_force_left_eV_per_angstrom": 0.088, "dopants": {"Rb": {"effective_coordination_number": 6.11, "oxygen_bond_angstrom": 2.88, "share_of_its_oxygens_on_Si": 0.65, "share_of_its_oxygens_on_Hf": 0.43}, "U": {"effective_coordination_number": 3.7, "oxygen_bond_angstrom": 1.957, "share_of_its_oxygens_on_Si": 0.12, "share_of_its_oxygens_on_Hf": 0.5}}, "Si_O_Si_bridges": 42, "oxygens_on_one_Si": 11, "O_O_bonds": 0}, "structure_from_the_learned_potentials": {"cell_angstrom": [10.5, 10.5, 30.0], "elements": "Si O O Si Si Si Si O O Si Si O Si O O O O O O Si O O Si O O O O Si O Si O Si O O O O O O Si O O O Si O Si O Si Si O Si O Si Si O O Si O O O O O O O Si O Si O O O O O O O O O Hf Hf Hf O O O Hf O Hf O Hf O Hf Hf Hf O O O Hf O O Hf Hf O O Hf Hf O O O Hf O O Hf O O Hf O O O O O Hf Hf O O Hf O O Hf O O Hf Hf O O O O O O O O O O O Hf O O O O O O Rb Rb O Rb O O O Rb U Rb Rb U O O", "tags": "00011000001101010111011001100101111101110100111110001101111001001010101012121222221222212211211211212121112211121121212211221222211121121121112211111111111111111", "positions_angstrom": [[0.76, 0.581, 6.088], [4.452, 4.374, 8.253], [8.65, 3.185, 6.976], [3.383, 5.774, 11.19], [6.371, 3.73, 12.479], [4.683, 7.5, 6.787], [5.706, 1.906, 6.18], [0.191, 9.733, 6.794], [2.17, 0.05, 5.435], [8.631, 1.666, 6.387], [6.243, 6.378, 10.684], [2.348, 6.616, 10.192], [9.533, 9.768, 7.937], [9.876, 3.371, 13.768], [4.379, 6.017, 6.174], [8.208, 8.273, 13.186], [1.183, 1.844, 7.013], [9.984, 10.322, 12.199], [6.407, 4.893, 11.301], [10.405, 5.049, 16.729], [5.341, 3.475, 5.915], [5.638, 0.294, 10.056], [3.789, 2.49, 13.472], [3.704, 10.429, 7.69], [3.813, 7.754, 8.143], [4.225, 1.294, 12.387], [6.54, 2.265, 11.729], [9.352, 4.511, 7.58], [2.787, 3.875, 6.277], [10.342, 10.006, 13.839], [4.206, 8.718, 5.796], [9.005, 4.695, 14.052], [10.155, 9.904, 9.464], [4.952, 3.674, 13.259], [7.489, 4.31, 13.528], [6.207, 10.109, 12.481], [7.197, 1.58, 5.637], [4.66, 6.512, 10.261], [9.655, 7.528, 12.905], [3.389, 6.169, 12.682], [8.646, 0.603, 7.63], [9.532, 5.936, 13.088], [1.56, 3.396, 7.224], [2.054, 3.38, 8.769], [3.45, 7.755, 9.693], [0.237, 8.369, 13.782], [7.169, 8.877, 12.082], [3.564, 3.446, 9.305], [3.496, 9.112, 10.421], [7.62, 7.162, 7.936], [9.89, 1.242, 5.394], [4.726, 0.668, 8.72], [5.6, 0.877, 11.618], [3.516, 4.208, 10.743], [8.622, 8.436, 7.932], [9.64, 9.374, 10.91], [7.155, 6.761, 9.444], [3.908, 1.893, 9.512], [3.882, 2.013, 15.028], [9.582, 4.357, 9.176], [0.354, 4.46, 6.945], [6.306, 7.532, 11.811], [4.675, 0.869, 5.46], [4.265, 4.461, 6.629], [9.469, 4.352, 17.907], [3.661, 10.243, 6.065], [10.047, 7.847, 11.334], [8.454, 5.859, 7.351], [8.01, 9.374, 10.786], [5.608, 1.663, 7.797], [2.271, 2.968, 13.332], [6.298, 7.531, 7.048], [6.671, 1.626, 14.546], [6.558, 1.57, 24.604], [5.134, 5.169, 21.004], [5.12, 1.569, 23.078], [9.544, 3.054, 19.581], [10.376, 5.064, 23.074], [6.232, 10.318, 22.791], [9.003, 5.063, 24.542], [3.706, 6.824, 22.598], [10.37, 1.568, 23.075], [2.351, 1.152, 20.725], [5.118, 8.57, 23.083], [3.704, 10.322, 22.595], [7.705, 10.317, 24.176], [8.964, 3.308, 22.59], [8.305, 8.24, 19.977], [7.708, 6.816, 24.176], [7.709, 3.313, 24.174], [7.448, 9.885, 20.636], [2.291, 6.655, 19.748], [3.747, 8.574, 24.556], [9.323, 0.14, 16.97], [3.344, 3.678, 19.634], [8.958, 6.818, 22.591], [0.615, 0.223, 19.838], [7.069, 0.752, 19.366], [1.306, 8.569, 24.603], [7.385, 2.925, 19.607], [2.455, 6.818, 24.18], [1.79, 3.091, 20.646], [6.241, 3.317, 22.782], [10.362, 1.707, 21.055], [0.893, 2.374, 18.952], [5.258, 3.465, 19.996], [0.992, 3.316, 22.783], [6.564, 5.064, 24.603], [0.832, 2.467, 14.771], [2.3, 9.503, 19.452], [1.099, 0.465, 14.111], [2.457, 3.316, 24.177], [5.297, 10.236, 18.869], [6.826, 4.148, 16.506], [0.984, 6.818, 22.79], [5.256, 1.508, 20.76], [0.982, 10.319, 22.789], [4.22, 6.806, 20.078], [2.453, 10.32, 24.18], [8.999, 8.568, 24.546], [0.037, 1.536, 16.346], [3.898, 10.317, 20.414], [3.748, 1.569, 24.552], [3.714, 3.315, 22.594], [0.788, 7.648, 18.871], [6.233, 6.819, 22.792], [1.312, 5.066, 24.603], [10.369, 8.569, 23.076], [5.124, 5.066, 23.079], [10.315, 8.874, 20.54], [7.832, 9.234, 18.191], [6.884, 6.886, 19.409], [8.955, 10.319, 22.589], [4.434, 7.575, 18.221], [9.215, 0.952, 18.996], [6.559, 8.568, 24.606], [0.249, 9.518, 17.924], [6.768, 7.033, 16.666], [1.306, 1.572, 24.604], [5.473, 4.895, 18.534], [5.889, 8.744, 17.55], [0.961, 4.066, 15.991], [3.752, 5.067, 24.548], [8.998, 1.563, 24.548], [0.143, 4.362, 20.641], [5.334, 9.967, 16.128], [9.201, 5.303, 15.552], [2.623, 10.457, 16.737], [3.095, 9.095, 13.068], [9.476, 6.908, 19.031], [3.216, 4.928, 17.114], [5.044, 2.213, 17.779], [4.713, 8.53, 20.952], [7.479, 1.091, 17.233], [8.601, 2.086, 9.958], [7.263, 5.474, 17.842], [0.595, 4.409, 11.205], [5.495, 6.378, 14.399], [5.828, 1.756, 16.133], [9.223, 10.118, 14.982], [0.719, 6.37, 17.196]]}, "structure_after_r2SCAN": {"cell_angstrom": [10.5, 10.5, 30.0], "elements": "Si O O Si Si Si Si O O Si Si O Si O O O O O O Si O O Si O O O O Si O Si O Si O O O O O O Si O O O Si O Si O Si Si O Si O Si Si O O Si O O O O O O O Si O Si O O O O O O O O O Hf Hf Hf O O O Hf O Hf O Hf O Hf Hf Hf O O O Hf O O Hf Hf O O Hf Hf O O O Hf O O Hf O O Hf O O O O O Hf Hf O O Hf O O Hf O O Hf Hf O O O O O O O O O O O Hf O O O O O O Rb Rb O Rb O O O Rb U Rb Rb U O O", "tags": "00011000001101010111011001100101111101110100111110001101111001001010101012121222221222212211211211212121112211121121212211221222211121121121112211111111111111111", "positions_angstrom": [[0.76, 0.581, 6.088], [4.452, 4.374, 8.253], [8.65, 3.185, 6.976], [3.42, 5.755, 11.168], [6.482, 3.663, 12.354], [4.683, 7.5, 6.787], [5.706, 1.906, 6.18], [0.191, 9.733, 6.794], [2.17, 0.05, 5.435], [8.631, 1.666, 6.387], [6.273, 6.356, 10.674], [2.38, 6.581, 10.163], [9.533, 9.768, 7.937], [9.959, 3.249, 13.568], [4.379, 6.017, 6.174], [8.368, 8.158, 13.082], [1.183, 1.844, 7.013], [10.122, 10.211, 12.107], [6.446, 4.847, 11.199], [10.652, 4.904, 16.525], [5.341, 3.475, 5.915], [5.673, 0.222, 9.991], [3.93, 2.408, 13.377], [3.704, 10.429, 7.69], [3.813, 7.754, 8.143], [4.37, 1.212, 12.309], [6.661, 2.213, 11.574], [9.352, 4.511, 7.58], [2.787, 3.875, 6.277], [10.552, 9.847, 13.716], [4.206, 8.718, 5.796], [9.131, 4.59, 13.907], [10.23, 9.882, 9.412], [5.063, 3.608, 13.119], [7.609, 4.258, 13.373], [6.37, 10.063, 12.409], [7.197, 1.58, 5.637], [4.69, 6.519, 10.262], [9.804, 7.411, 12.774], [3.407, 6.126, 12.661], [8.646, 0.603, 7.63], [9.663, 5.824, 12.938], [1.56, 3.396, 7.224], [2.054, 3.38, 8.769], [3.46, 7.748, 9.699], [0.439, 8.216, 13.606], [7.294, 8.796, 12.041], [3.574, 3.433, 9.3], [3.483, 9.099, 10.432], [7.62, 7.162, 7.936], [9.89, 1.242, 5.394], [4.726, 0.668, 8.72], [5.738, 0.812, 11.547], [3.55, 4.194, 10.727], [8.622, 8.436, 7.932], [9.742, 9.272, 10.837], [7.164, 6.775, 9.434], [3.914, 1.882, 9.513], [4.12, 1.961, 14.921], [9.582, 4.357, 9.176], [0.354, 4.46, 6.945], [6.361, 7.485, 11.82], [4.675, 0.869, 5.46], [4.265, 4.461, 6.629], [9.728, 4.181, 17.686], [3.661, 10.243, 6.065], [10.149, 7.735, 11.189], [8.454, 5.859, 7.351], [8.111, 9.276, 10.719], [5.608, 1.663, 7.797], [2.404, 2.836, 13.217], [6.298, 7.531, 7.048], [6.923, 1.571, 14.31], [6.823, 1.381, 24.35], [5.377, 4.999, 20.751], [5.385, 1.38, 22.824], [9.817, 2.84, 19.339], [10.641, 4.875, 22.82], [6.498, 10.129, 22.538], [9.268, 4.874, 24.288], [3.972, 6.635, 22.345], [10.635, 1.379, 22.821], [2.623, 0.95, 20.474], [5.383, 8.381, 22.83], [3.97, 10.133, 22.342], [7.971, 10.128, 23.922], [9.23, 3.12, 22.337], [8.589, 7.984, 19.809], [7.973, 6.627, 23.923], [7.974, 3.124, 23.92], [7.682, 9.62, 20.388], [2.53, 6.432, 19.502], [4.012, 8.385, 24.302], [9.545, -0.077, 16.82], [3.643, 3.418, 19.412], [9.223, 6.63, 22.338], [0.876, 0.008, 19.656], [7.303, 0.533, 19.167], [1.571, 8.38, 24.349], [7.653, 2.732, 19.37], [2.721, 6.63, 23.927], [2.061, 2.889, 20.42], [6.506, 3.128, 22.529], [10.654, 1.536, 20.809], [1.165, 2.13, 18.7], [5.555, 3.26, 19.831], [1.257, 3.127, 22.529], [6.829, 4.876, 24.35], [0.903, 2.32, 14.581], [2.552, 9.255, 19.263], [1.306, 0.308, 13.975], [2.722, 3.127, 23.924], [5.534, 10.027, 18.637], [7.068, 4.019, 16.229], [1.25, 6.629, 22.536], [5.55, 1.282, 20.527], [1.248, 10.13, 22.536], [4.437, 6.626, 19.884], [2.718, 10.131, 23.926], [9.264, 8.38, 24.293], [0.144, 1.41, 16.151], [4.154, 10.112, 20.199], [4.013, 1.38, 24.299], [3.979, 3.126, 22.341], [1.069, 7.483, 18.617], [6.498, 6.63, 22.539], [1.577, 4.877, 24.35], [10.635, 8.38, 22.822], [5.39, 4.877, 22.826], [10.57, 8.62, 20.312], [8.056, 9.033, 17.977], [7.196, 6.577, 19.206], [9.22, 10.13, 22.336], [4.752, 7.344, 18.012], [9.454, 0.725, 18.811], [6.824, 8.379, 24.352], [0.544, 9.367, 17.71], [7.032, 6.842, 16.45], [1.571, 1.383, 24.351], [5.786, 4.601, 18.3], [6.134, 8.588, 17.303], [1.167, 3.906, 15.749], [4.017, 4.878, 24.294], [9.264, 1.374, 24.295], [0.425, 4.167, 20.353], [5.566, 9.824, 15.878], [9.413, 5.197, 15.392], [2.881, 10.728, 16.788], [3.4, 9.038, 13.178], [9.702, 6.802, 18.635], [3.429, 4.618, 16.998], [5.316, 1.98, 17.576], [4.988, 8.34, 20.705], [7.71, 0.896, 17.024], [8.969, 2.008, 10.119], [7.518, 5.285, 17.627], [0.692, 4.393, 11.149], [5.464, 6.16, 14.404], [6.109, 1.616, 15.922], [9.419, 9.923, 14.835], [1.032, 6.188, 16.961]]}, "run_times": ["melt and quench of 2 cells with the learned potential PET-MAD, 64 runs (161 atoms): 2,244 to 7,553 s each on 4 vCPUs (AMD EPYC, Intel Xeon).", "r²SCAN relaxation, 122 runs (161 atoms): 326 to 2,683 s each on 16 vCPUs (AMD EPYC, Intel Xeon).", "HSE06 single point, 2 runs (161 atoms): 611 to 837 s each on 16 vCPUs (AMD EPYC)."]}